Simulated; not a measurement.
{"formula": "Sr3Cu2O4Cl2", "space_group": "I4/mmm", "property": "effective masses", "method": {"name": "r²SCAN without spin–orbit coupling or phonons, as the bare bands' conductivity masses, averaged over each edge's carriers at 300 K", "program": "The DFT code and BoltzTraP2 26.3.1", "known_error": "We have no test on magnets, whose masses depend strongly on the functional."}, "notes": ["A carrier's mass is the harmonic mean over directions.", "The distance to the next band is the least at one k-point, among the states within 0.1 eV of the edge.", "The moments are held in their order, which a real crystal may have lost at 300 K. Another order, even of nearly the same energy, can halve or double a heavy mass.", "Values are capped at 50 mₑ. A heavier mass is only rough, and the interpolation's noise can make it far too light.", "The remaining notes are on the crystal's structure and ground state.", "r²SCAN can choose the wrong magnetic order, or give one to a crystal that really has none."], "caution": "Some of these results are doubtful; see the notes after them.", "structure": {"cell": {"a": 3.938, "c": 22.696}, "sites": [["Sr", "2a", 0, 0, 0], ["Sr", "4e", 0, 0, 0.1497], ["Cu", "4e", 0, 0, 0.4256], ["O", "8g", 0, 0.5, 0.0761], ["Cl", "4e", 0, 0, 0.2979]], "relaxed_in": "r²SCAN", "starting_structure": "a calculated one, made by putting other elements into a structure from the Materials Project or the Crystallography Open Database and relaxing it with the learned potential PET-OMat"}, "values": {"electron_mass_mₑ": 0.96, "electron_masses_by_direction_mₑ": {"in the ab plane": 0.64, "along c": "over 50"}, "electron_density_of_states_mass_mₑ": 2.9, "effective_density_of_conduction_states_at_300_K_per_cm3": 1.2e+20, "distance_to_the_next_conduction_band_of_its_spin_eV": 0.0, "hole_mass_mₑ": 0.52, "hole_masses_by_direction_mₑ": {"in the ab plane": 0.35, "along c": "over 50"}, "hole_density_of_states_mass_mₑ": 2.9, "effective_density_of_valence_states_at_300_K_per_cm3": 1.3e+20, "distance_to_the_next_valence_band_of_its_spin_eV": 0.0}, "ground_state": {"method": "r²SCAN", "program": "dft", "energy_above_hull_meV_per_atom": 0, "magnetic_order": "antiferromagnetic"}, "notes_on_the_results": {"notes": ["Electrons: 0.64 mₑ in the ab plane and 830 along c, with a harmonic mean of 0.96. Their density-of-states mass, with all bands and valleys, is 2.89 mₑ. Two bands of one spin meet at the edge, to within 5 meV.", "Holes: 0.35 mₑ in the ab plane and over 1100 along c, with a harmonic mean of 0.52. Their density-of-states mass, with all bands and valleys, is 2.93 mₑ. Two bands of one spin meet at the edge, to within 5 meV.", "The gap of these bands, 0.37 eV, is well under HSE06's, 2.45, but HSE06 can overstate the gaps of such compounds, so either may be the nearer.", "The magnetic cell is twice as large as the crystal's primitive cell. That folds the bands, so the next band can be the same one, brought from another wavevector.", "The remaining notes are on the crystal's structure and ground state.", "Without a U, the gap in r²SCAN of a compound with moments on an open d shell can be several times too narrow."]}, "run_times": {"this_property": ["r²SCAN single point with band energies, 7 runs (22 atoms, 128 k-points, spin-polarised): from 23 s (bands at 2 k-points) to 2.3 min (bands at 251 k-points) on 16 vCPUs (Intel Xeon), summing to 10 min.", "BoltzTraP2, band interpolation and Boltzmann transport (22 atoms, 8 bands, 665 irreducible k-points): 10 s on 4 vCPUs (AMD EPYC).", "Together these used 2.7 vCPU-hours."]}}